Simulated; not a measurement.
{"material": "amorphous SiO₂/largely crystalline HfO₂ with an oxide layer of 75% Al and 25% Gd", "family": "dipole layers between amorphous silica and largely crystalline hafnia", "design": {"dopant": "Al", "codopant": "Gd", "share": 25}, "added_cations_1e14_per_cm2": {"Al": 5.44, "Gd": 1.81}, "method": "Learned potentials made this structure. NEP89 quenched the two films, and PET-MAD relaxed them, and then, with every mass set to 25 u, melted the middle of the stack at 5000 K, held it at 3200 K for 4.5 ps, cooled it to 1400 K in 9 ps and then to 100 K, and relaxed it. r²SCAN in VASP at 420 eV (PAW, Γ point, dipole correction) then relaxed it for up to 12 steps, towards 0.12 eV/Å. Atoms tagged 0 stayed where the potentials put them, and those tagged 2 moved as one body. A threshold shift is the vacuum step of a blank, which is the same stack with a layer of HfO₂, less this stack's. The learned potential is poor for open 4f shells, so it melted Y in place of Gd, and only the DFT relaxation tells the two apart. There Gd is trivalent, with its 4f electrons held in the core, so their levels are left out of the gap. Our DFT code has no PAW file of Eu, Gd or Yb with 4f in the core, so VASP calculated these cells. The undoped ones are our DFT code's.", "check_against_measurements": "This method missed its check: for six elements, differences between mean shifts were 0.32 V off, where 0.25 was allowed and predicting no change gives 0.44. That supports a large change's direction, and not its size. The other quantities are unchecked. Measured with Al alone, in other stacks: +40 mV for each 10¹⁴/cm² (Suarez-Segovia et al., IEEE Electron Device Letters), and +0.12 V for 0.56 nm of its oxide (Zheng et al., IEEE Transactions on Electron Devices, 2022). Measured with Gd alone, in other stacks: about −0.35 V from a cap of unknown dose, though +0.11 V without the gate's silicon overlayer (Caraveo-Frescas et al., Applied Physics Letters, 2012).", "limits": "There is no silicon channel, gate metal or fixed charge, and the layer was put at the interface by hand. The potentials have no explicit long-range electrostatics. PET-MAD's energies favour large dipoles more than r²SCAN's do, so it probably exaggerates differences between layers. The slab's free faces can set its gap. The melt's height is fixed by an assumed volume for each oxide, which the added thickness mostly repeats.", "note": "This is one small glass. Its step scatters from glass to glass by 0.6 to 1.2 V, depending on the layer, so only the mean of many is a prediction. A state's shares are of its weight inside VASP's PAW spheres, and another division would give other shares.", "zero_of_the_shifts": "The blank only adds HfO₂ to HfO₂, which should shift nothing, yet its vacuum step lies 0.26 ± 0.05 V from that of the stack with no layer, for an unknown cause. So the zero of these shifts is unsure by about that much, and those from the blank were mostly more negative than the measured ones. This layer's mean shift is negative from the blank and positive from the stack with no layer, so the calculation doesn't show which way it moves a threshold.", "threshold_shift_of_all_cells_V": {"mean": -0.094, "standard_error": 0.076, "cells": 127, "mean_from_the_stack_with_no_layer": 0.171}, "r2SCAN": {"vacuum_step_hafnia_less_silica_eV": -0.835, "slab_gap_eV": 4.466, "highest_filled_state_shares": {"Si": 0.0, "O": 0.95, "Hf": 0.05, "Gd": 0.0, "Al": 0.0}, "lowest_empty_state_shares": {"Si": 0.0, "O": 0.14, "Hf": 0.85, "Gd": 0.0, "Al": 0.01}, "threshold_shift_V": -1.186, "largest_force_left_eV_per_angstrom": 0.102, "dopants": {"Al": {"effective_coordination_number": 4.27, "oxygen_bond_angstrom": 1.806, "share_of_its_oxygens_on_Si": 0.38, "share_of_its_oxygens_on_Hf": 0.71}, "Gd": {"effective_coordination_number": 4.33, "oxygen_bond_angstrom": 2.225, "share_of_its_oxygens_on_Si": 0.56, "share_of_its_oxygens_on_Hf": 0.44}}, "Si_O_Si_bridges": 41, "oxygens_on_one_Si": 14, "O_O_bonds": 0}, "structure_from_the_learned_potentials": {"cell_angstrom": [10.5, 10.5, 29.0], "elements": "Si O O Si O O Si O O O O O O O O O O O Si Si O Si O O O O Si Si O O Si O O Si Si O Si O Si Si O O O O Si Si O O O O O O O Si Si O O O Si Si Si O O Si O O O Si O O O Si O Hf Hf O Hf O O O Hf O O Hf O O O O O O Hf Hf Hf O O O O Hf O Hf Hf O O Hf Hf O O Hf O Hf Hf O Hf O Hf O Hf O O O O O Hf O O Hf O O O Hf O O O O O O O O O O O Hf O Hf O Gd O O O Gd Al Al O Al Al O Al O O O O Al O O", "tags": "11011001011100100110111101100100010001010000011110010010001101101000101011122212211221222112121122221112122112222112111122112212112121122122111211111111111111111111", "positions_angstrom": [[3.778, 8.783, 13.829], [3.587, 6.686, 9.999], [6.627, 9.704, 5.57], [8.561, 2.907, 11.246], [6.943, 6.678, 13.564], [6.718, 4.893, 7.764], [4.509, 2.993, 8.477], [5.865, 2.974, 9.344], [7.6, 8.615, 7.862], [3.542, 2.439, 13.865], [4.712, 6.001, 12.4], [6.66, 9.853, 10.134], [5.556, 5.339, 5.427], [1.045, 4.351, 6.088], [3.568, 10.119, 10.129], [8.348, 3.036, 8.427], [1.243, 9.675, 5.701], [7.759, 4.236, 10.488], [0.81, 6.01, 11.207], [0.204, 8.68, 6.478], [3.746, 8.376, 12.245], [6.763, 0.316, 11.46], [2.471, 0.344, 12.516], [0.652, 7.187, 10.064], [4.457, 6.346, 7.546], [8.681, 3.466, 12.736], [3.56, 6.852, 11.626], [7.862, 9.688, 6.647], [9.864, 2.401, 6.39], [1.231, 4.56, 10.553], [4.021, 10.445, 8.587], [7.293, 3.114, 5.979], [2.915, 6.08, 5.454], [0.932, 3.054, 10.041], [3.371, 5.82, 8.609], [4.822, 3.277, 6.898], [7.117, 3.914, 9.008], [7.487, 9.982, 12.663], [1.555, 5.878, 6.343], [5.425, 6.324, 13.87], [3.652, 4.265, 9.027], [3.831, 10.454, 5.466], [1.917, 5.953, 7.924], [3.85, 1.557, 8.676], [6.113, 4.17, 6.425], [2.235, 0.272, 10.849], [7.159, 7.213, 10.144], [9.977, 5.98, 12.047], [7.702, 1.585, 11.068], [1.891, 1.73, 6.319], [5.171, 9.845, 7.605], [1.923, 1.836, 10.506], [8.015, 0.734, 7.136], [0.844, 2.901, 6.824], [2.224, 2.732, 14.688], [9.223, 9.119, 5.969], [2.683, 10.059, 7.751], [0.941, 3.118, 8.437], [0.156, 8.679, 9.676], [7.581, 8.618, 9.524], [2.395, 0.167, 6.264], [2.096, 6.387, 12.137], [0.885, 3.407, 14.039], [8.362, 2.306, 6.956], [0.998, 9.786, 10.543], [4.749, 7.971, 5.548], [0.517, 7.113, 6.086], [4.431, 6.442, 5.932], [9.11, 8.921, 10.062], [0.293, 8.938, 8.084], [9.984, 2.635, 10.584], [5.069, 9.499, 6.006], [7.127, 9.025, 18.549], [10.002, 2.108, 19.233], [8.617, 10.229, 14.252], [3.704, 9.076, 21.754], [4.822, 7.328, 22.042], [6.186, 0.325, 23.515], [2.511, 7.085, 16.546], [3.703, 5.581, 21.754], [4.819, 0.327, 22.04], [2.382, 3.788, 15.951], [2.026, 7.611, 19.326], [7.485, 9.07, 23.143], [3.704, 2.079, 21.752], [10.234, 1.031, 13.432], [8.954, 5.574, 21.754], [6.231, 2.071, 21.556], [8.629, 0.321, 23.565], [1.512, 2.216, 18.266], [8.103, 7.692, 17.549], [2.236, 9.075, 23.147], [0.731, 5.697, 19.443], [3.38, 3.828, 23.566], [7.875, 6.163, 18.83], [5.121, 7.283, 19.881], [8.629, 3.819, 23.564], [4.819, 3.829, 22.04], [8.634, 7.322, 23.571], [7.482, 2.07, 23.141], [0.4, 4.829, 15.666], [6.488, 1.087, 17.193], [6.893, 3.984, 17.081], [2.234, 2.077, 23.142], [3.565, 7.111, 18.169], [0.938, 3.827, 23.516], [8.956, 9.07, 21.754], [0.562, 8.963, 19.247], [2.656, 5.148, 19.126], [10.073, 7.322, 22.046], [10.069, 3.822, 22.041], [0.985, 9.066, 21.563], [7.484, 5.571, 23.143], [0.04, 6.639, 15.159], [0.955, 8.183, 15.972], [3.386, 7.329, 23.573], [7.983, 2.392, 16.715], [9.306, 3.675, 15.496], [10.215, 0.233, 19.878], [6.675, 6.914, 16.481], [6.232, 9.068, 21.559], [6.192, 7.322, 23.516], [2.94, 3.601, 17.918], [5.406, 3.76, 19.923], [6.188, 3.825, 23.514], [2.234, 5.577, 23.146], [10.114, 8.111, 17.549], [0.981, 2.071, 21.558], [10.265, 3.953, 19.948], [5.946, 1.934, 19.125], [6.232, 5.572, 21.558], [5.211, 0.239, 19.894], [0.982, 5.571, 21.56], [9.864, 1.525, 17.237], [5.35, 0.948, 11.918], [3.38, 0.328, 23.565], [8.953, 2.07, 21.75], [1.377, 9.86, 17.489], [0.942, 7.322, 23.522], [0.938, 0.327, 23.516], [8.139, 1.56, 14.825], [6.168, 5.541, 19.448], [10.084, 7.327, 19.958], [10.07, 0.321, 22.041], [7.83, 9.243, 15.788], [7.909, 6.111, 11.813], [4.56, 8.842, 17.98], [1.711, 1.248, 15.328], [10.45, 9.495, 14.751], [5.806, 9.672, 16.369], [5.671, 9.046, 19.532], [4.138, 0.994, 13.111], [5.232, 5.092, 14.876], [1.062, 1.003, 17.017], [9.574, 2.626, 13.997], [4.335, 2.335, 18.012], [1.175, 0.031, 13.919], [4.809, 5.469, 17.789], [2.277, 9.042, 14.427], [0.43, 5.013, 17.59], [4.568, 10.177, 14.254], [5.986, 5.304, 16.407], [4.645, 7.639, 14.573], [8.035, 2.319, 18.901]]}, "structure_after_r2SCAN": {"cell_angstrom": [10.5, 10.5, 29.0], "elements": "Si O O Si O O Si O O O O O O O O O O O Si Si O Si O O O O Si Si O O Si O O Si Si O Si O Si Si O O O O Si Si O O O O O O O Si Si O O O Si Si Si O O Si O O O Si O O O Si O Hf Hf O Hf O O O Hf O O Hf O O O O O O Hf Hf Hf O O O O Hf O Hf Hf O O Hf Hf O O Hf O Hf Hf O Hf O Hf O Hf O O O O O Hf O O Hf O O O Hf O O O O O O O O O O O Hf O Hf O Gd O O O Gd Al Al O Al Al O Al O O O O Al O O", "tags": "11011001011100100110111101100100010001010000011110010010001101101000101011122212211221222112121122221112122112222112111122112212112121122122111211111111111111111111", "positions_angstrom": [[3.757, 8.64, 13.793], [3.582, 6.693, 9.972], [6.627, 9.704, 5.57], [8.551, 2.847, 11.243], [6.885, 6.578, 13.548], [6.718, 4.893, 7.764], [4.509, 2.993, 8.477], [5.862, 2.981, 9.346], [7.6, 8.615, 7.862], [3.538, 2.273, 13.862], [4.684, 5.893, 12.332], [6.636, 9.839, 10.071], [5.556, 5.339, 5.427], [1.045, 4.351, 6.088], [3.556, 10.106, 10.12], [8.348, 3.036, 8.427], [1.243, 9.675, 5.701], [7.762, 4.194, 10.5], [0.803, 5.986, 11.199], [0.204, 8.68, 6.478], [3.802, 8.307, 12.2], [6.772, 0.248, 11.428], [2.46, 0.221, 12.498], [0.639, 7.157, 10.047], [4.457, 6.346, 7.546], [8.676, 3.324, 12.754], [3.562, 6.8, 11.589], [7.862, 9.688, 6.647], [9.864, 2.401, 6.39], [1.237, 4.533, 10.568], [4.021, 10.445, 8.587], [7.293, 3.114, 5.979], [2.915, 6.08, 5.454], [0.93, 3.032, 10.043], [3.371, 5.82, 8.609], [4.822, 3.277, 6.898], [7.117, 3.914, 9.008], [7.502, 9.834, 12.567], [1.555, 5.878, 6.343], [5.375, 6.165, 13.82], [3.652, 4.265, 9.027], [3.831, 10.454, 5.466], [1.917, 5.953, 7.924], [3.85, 1.557, 8.676], [6.113, 4.17, 6.425], [2.212, 0.237, 10.84], [7.082, 7.183, 10.08], [9.976, 5.948, 12.046], [7.705, 1.518, 11.026], [1.891, 1.73, 6.319], [5.171, 9.845, 7.605], [1.914, 1.809, 10.52], [8.015, 0.734, 7.136], [0.844, 2.901, 6.824], [2.197, 2.509, 14.661], [9.223, 9.119, 5.969], [2.683, 10.059, 7.751], [0.941, 3.118, 8.437], [0.135, 8.647, 9.668], [7.548, 8.59, 9.502], [2.395, 0.167, 6.264], [2.088, 6.392, 12.113], [0.876, 3.188, 13.987], [8.362, 2.306, 6.956], [0.967, 9.761, 10.528], [4.749, 7.971, 5.548], [0.517, 7.113, 6.086], [4.431, 6.442, 5.932], [9.082, 8.846, 10.059], [0.293, 8.938, 8.084], [9.976, 2.615, 10.564], [5.069, 9.499, 6.006], [7.049, 8.644, 18.388], [9.964, 1.714, 19.133], [8.608, 9.996, 14.184], [3.654, 8.649, 21.591], [4.772, 6.901, 21.88], [6.137, -0.102, 23.352], [2.386, 6.723, 16.397], [3.653, 5.154, 21.591], [4.77, -0.1, 21.877], [2.342, 3.518, 15.957], [1.973, 7.216, 19.171], [7.435, 8.643, 22.98], [3.654, 1.652, 21.589], [10.212, 0.82, 13.388], [8.905, 5.147, 21.592], [6.181, 1.644, 21.394], [8.58, -0.106, 23.402], [1.483, 1.88, 18.18], [8.065, 7.327, 17.419], [2.187, 8.648, 22.984], [0.697, 5.308, 19.324], [3.33, 3.402, 23.404], [7.766, 5.815, 18.686], [5.056, 6.859, 19.733], [8.579, 3.392, 23.401], [4.769, 3.402, 21.877], [8.584, 6.896, 23.408], [7.432, 1.643, 22.978], [0.37, 4.599, 15.597], [6.508, 0.75, 17.1], [6.825, 3.664, 16.946], [2.184, 1.65, 22.979], [3.482, 6.718, 17.999], [0.888, 3.4, 23.353], [8.906, 8.643, 21.591], [0.526, 8.577, 19.117], [2.605, 4.766, 18.977], [10.024, 6.895, 21.883], [10.02, 3.395, 21.878], [0.935, 8.639, 21.4], [7.435, 5.144, 22.98], [-0.107, 6.388, 15.102], [0.879, 7.915, 15.855], [3.336, 6.902, 23.41], [7.961, 2.095, 16.646], [9.322, 3.384, 15.488], [10.163, -0.175, 19.742], [6.595, 6.621, 16.358], [6.183, 8.642, 21.396], [6.142, 6.896, 23.354], [2.987, 3.186, 17.86], [5.284, 3.343, 19.749], [6.138, 3.398, 23.352], [2.184, 5.15, 22.983], [10.046, 7.837, 17.43], [0.931, 1.644, 21.396], [10.228, 3.554, 19.809], [5.917, 1.512, 18.996], [6.182, 5.145, 21.395], [5.173, -0.18, 19.754], [0.932, 5.144, 21.398], [9.83, 1.167, 17.146], [5.37, 0.856, 11.926], [3.33, -0.099, 23.402], [8.904, 1.643, 21.588], [1.346, 9.519, 17.369], [0.893, 6.895, 23.359], [0.889, -0.1, 23.353], [8.117, 1.312, 14.756], [6.089, 5.127, 19.295], [10.046, 6.931, 19.803], [10.02, -0.106, 21.878], [7.843, 8.949, 15.671], [7.892, 6.119, 11.771], [4.476, 8.436, 17.868], [1.686, 1.004, 15.266], [10.424, 9.223, 14.607], [5.777, 9.303, 16.271], [5.605, 8.622, 19.394], [4.144, 0.849, 13.098], [5.167, 4.876, 14.741], [1.034, 0.675, 16.934], [9.548, 2.398, 13.966], [4.305, 1.836, 17.863], [1.151, -0.178, 13.858], [4.737, 5.087, 17.635], [2.25, 8.844, 14.366], [0.267, 4.766, 17.49], [4.548, 10.017, 14.222], [5.935, 4.996, 16.275], [4.582, 7.465, 14.544], [7.997, 1.996, 18.802]]}, "run_times": ["melt and quench of 2 cells with the learned potential PET-MAD, 64 runs (164 atoms): 2,095 to 5,584 s each on 4 vCPUs (AMD EPYC, Intel Xeon).", "r²SCAN relaxation in VASP, 128 runs (164 atoms): 663 to 18,390 s each on 16 vCPUs (AMD EPYC, Intel Xeon).", "HSE06 single point in VASP, 4 runs (164 atoms): 1,049 to 1,639 s each on 16 vCPUs (AMD EPYC, Intel Xeon)."]}